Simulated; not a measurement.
{"formula": "ScGe0.233Si0.767", "space_group": "Cmcm", "property": "random alloy", "of": {"alloy": "ScGe1-xSix", "x": 0.767}, "method": {"name": "r²SCAN on a special quasirandom cell of 60 atoms, at 0 K and without the entropy of mixing", "program": "The DFT code, and icet 4.0 for the arrangement", "known_error": "We have no test on such alloys, and in our tests on six alloys of two metals, the mixing energy missed the measured or fitted one by 17 meV per atom on average, and by 48 in Cu–Au."}, "notes": ["Neither end member was found to have moments, and the cell was calculated without spin.", "Our list of phases has no other structure of this formula, so none was compared."], "structure": {"cell": {"a": 4.001, "b": 9.932, "c": 3.684}, "sites": [["Sc", "4c", 0, 0.1385, 0.25], [{"Ge": 0.233, "Si": 0.767}, "4c", 0, 0.4173, 0.25]], "relaxed_in": "r²SCAN", "starting_structure": "one between the relaxed ScGe and ScSi, both begun in the structure of ScGe, which is a calculated one from the Materials Project"}, "values": {"mixing_energy_meV_per_atom": 3.4, "interaction_parameter_eV_per_shared_site": 0.038, "formation_energy_eV_per_atom": -0.872, "density_g_per_cm3": 3.79, "volume_Å3_per_atom": 18.3, "volume_above_vegards_law_percent": 0.0}, "ground_state": {"method": "r²SCAN", "program": "dft", "energy_above_hull_meV_per_atom": 3}, "notes_on_the_results": {"notes": ["The mixing energy takes the end members on the cell's own k-points, and would be 3.5 meV per atom with them on their usual meshes. In our tests on small cells of metals, the k-points left errors of up to 4 meV per atom in the mixing energy.", "The structure is the supercell's average, in ScGe's symmetry, and the atoms lie up to 0.06 Å from its sites. A learned potential took the relaxation's first steps, and DFT finished it.", "The formation energy is relative to hcp Sc (ferromagnetic in r²SCAN, unlike the real metal; the moments lower it by about 40 meV per atom), diamond Si and diamond Ge."]}, "run_times": {"this_property": ["r²SCAN single point, 15 runs: from 2 s (4 atoms, 540 k-points, light settings) to 23 s (8 atoms, 224 k-points, spin-polarised, light settings) on 4 vCPUs, summing to 2.9 min.", "r²SCAN single point, 4 runs: from 7 s (4 atoms, 1,350 k-points) to 8.1 min (60 atoms, 90 k-points) on 16 vCPUs, summing to 8.8 min.", "r²SCAN relaxation, 2 runs (4 atoms, 480 k-points): 17 s (7 steps) and 31 s (5 steps) on 4 vCPUs (AMD EPYC).", "r²SCAN relaxation, 3 runs: from 31 s (4 atoms, 2,880 k-points, 6 steps) to 10 min (60 atoms, 48 k-points, 6 steps) on 16 vCPUs, summing to 11 min.", "r²SCAN single point with band energies, 2 runs (4 atoms): 7 s (560 k-points, bands at 491 k-points) and 14 s (576 k-points, bands at 462 k-points) on 4 vCPUs (AMD EPYC).", "The learned potential PET-MAD, first guess at the structure, which DFT may not use (4 atoms): 10 s on 4 vCPUs (Intel Xeon).", "The learned potential PET-MAD, relaxations of the shaken end members, with the choice of their supercell (60 atoms): 28 s on 4 vCPUs (Intel Xeon).", "icet and the learned potential PET-MAD, search for a special quasirandom structure, and its relaxation to start DFT from (60 atoms): 24 s on 4 vCPUs (Intel Xeon).", "Together these used 5.7 vCPU-hours.", "Its runs, timed or not, include those on its pure end members."]}}